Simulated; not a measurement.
{"formula": "Co2MnSi", "space_group": "P4/mmm", "property": "vacancy", "of": {"defect": "Mn vacancy", "charge": 0}, "method": {"name": "r²SCAN supercell, relaxed in a fixed cell", "program": "dft", "known_error": "In 25 pure metals the vacancy's energy was 0.3 eV from the measured one on average and up to 1.1 eV off; no alloy or metallic compound was checked, and of magnetic compounds only two oxides, whose O vacancies were 0.3 and 0.9 eV too high."}, "notes": ["It is in a ferromagnetic supercell of 64 atoms that repeats every 9.7 Å.", "In the compound the chemical potential of Mn is at most its element's, and wherever it is lower, the vacancy costs less by as much.", "The remaining notes are on the crystal's structure and ground state.", "r²SCAN puts the magnetic metals Cr, Fe and Co too low in energy beside many of their compounds, so one that has been made can seem unstable, most of all where that element is among its competing phases.", "r²SCAN can give a metal moments that are too large, or that the real one lacks, and can choose the wrong order."], "structure": {"cell": {"a": 3.9, "c": 2.881}, "sites": [["Co", "2e", 0, 0.5, 0.5], ["Mn", "1a", 0, 0, 0], ["Si", "1c", 0.5, 0.5, 0]], "relaxed_in": "r²SCAN", "starting_structure": "a calculated one from the Open Quantum Materials Database"}, "values": {"formation_energy_with_its_atom_put_in_its_element_eV": 3.02, "the_same_with_no_atom_moved_eV": 3.1, "element_as": "antiferromagnetic δ-Mn (space group Im-3m, lower in r²SCAN than its usual form)", "change_of_net_moment_muB": -6.8}, "ground_state": {"method": "r²SCAN", "program": "dft", "energy_above_hull_meV_per_atom": 77, "magnetic_order": "ferromagnetic"}, "notes_on_the_results": {"notes": ["Relaxing moves the nearest atoms: 8 Co by 0.02 Å inwards; 4 Si by 0.03 Å inwards; 2 Mn by 0.03 Å inwards.", "A learned potential (PET-OMat) gave DFT its first guess, and found no other low minimum by pushing the atoms around this vacancy.", "The remaining notes are on the crystal's structure and ground state.", "The crystal lies 77 meV per atom above another structure of this formula, one from the Materials Project in space group Fm-3m."]}, "run_times": {"this_property": ["The learned potential PET-OMat, relaxations of a supercell with a vacancy (63 atoms, 1 defect position): 29 s on 16 vCPUs (Intel Xeon).", "r²SCAN relaxation in a fixed cell, 2 runs (3×3×3 k-mesh, spin-polarised, 4 steps): 66 s (63 atoms) and 81 s (64 atoms) on 16 vCPUs (Intel Xeon).", "r²SCAN single point, 2 runs (4 atoms, spin-polarised): 8 s (432 k-points) and 24 s (3,072 k-points) on 4 vCPUs (Intel Xeon).", "r²SCAN single point, 2 runs (63 atoms, spin-polarised): 69 s (3×3×3 k-mesh) and 4.0 min (192 k-points) on 16 vCPUs (Intel Xeon).", "Together these used 2.2 vCPU-hours.", "Its runs, timed or not, include those on the perfect crystal, but not any shared ones behind its element's energy."]}}